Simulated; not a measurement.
{"material": "PdGa₅", "family": "compounds of solder joints and wire bonds", "design": {"compound": "PdGa5", "pad": "Pd", "solder": "Ga"}, "formula": "PdGa5", "started_from": "a measured structure of the plain compound (Zeitschrift für Metallkunde 50, 534, 1959; Crystallography Open Database 1522867)", "space_group_of_that_start": "I4/mcm", "method": "r²SCAN, at 0 K, with the cell and atoms relaxed and without spin–orbit coupling", "check_against_measurements": {"summary": "For plain compounds the change of volume passed its check against diffraction, where differences between two missed by 1.6 percentage points (root mean square, 106 crystals), or 2.1 for those of Fe and Co (19). Differences in the heat missed calorimetry's by 11 kJ for each mole of atoms on 44 crystals, and by 9 on 8 of Fe and Co. Young's modulus was compared with measurements on 15, one of them calculated in another structure, while Fe₃Al, tried later, gave no value. The energy above rivals is unchecked.", "properties": {"change of volume": {"bar": "met", "least_change_taken_as_resolved": "2.2 percentage points"}, "heat of reaction": {"bar": "missed, with an error in a change of 11 kJ for each mole of atoms, against a bar of 8 and 27 for predicting no change", "least_change_taken_as_resolved": "11.1 kJ/mol of atoms"}, "Young's modulus": {"bar": "missed, with an error in a ratio of a factor of 1.33, against a bar of 1.22 and 1.58 for predicting no change", "least_change_taken_as_resolved": "34%"}}}, "warnings": "The compound is in the lowest of the ordered structures that were tried, which isn't always the one that is known, and it may form only when hot or under pressure. Most measured compounds of Cu, Ni, Fe and Co give out more heat than is calculated, so a positive heat needn't mean that one doesn't form. The rivals are the elements and a list of binary compounds, calculated in the same way, with no solid solutions or ternary compounds. Phonons aren't tested.", "volume_change_on_forming_from_the_solid_elements_percent": -7.45, "heat_of_formation_kJ_per_mole_of_atoms": -21.41, "energy_above_its_rivals_kJ_per_mole_of_atoms": 1.17, "rivals_lowest_mixture_by_shares_of_the_atoms": {"Ga": 0.444, "Pd3Ga7": 0.556}, "largest_move_of_an_atom_on_relaxing_angstrom": 0.04, "largest_strain_of_the_cells_shape_percent": 0.4, "passes_the_test_of_stability": true, "test_of_stability": "On relaxing, no atom moves by over 0.6 Å and the cell's shape strains by at most 12%. The crystal also lies at most 5 kJ for each mole of atoms above its rivals, or, if the compound without additives already lies above its own rivals, at most 5 kJ more than that.", "volume_cubic_angstrom_per_atom": 17.102, "density_g_per_cm3": 7.364, "structure_before_relaxing": {"cell_angstrom": [[-3.224, 3.224, 5.0015], [3.224, -3.224, 5.0015], [3.224, 3.224, -5.0015]], "symbols": ["Pd", "Pd", "Ga", "Ga", "Ga", "Ga", "Ga", "Ga", "Ga", "Ga", "Ga", "Ga"], "fractional_positions": [[0.25, 0.25, 0.0], [0.75, 0.75, 0.0], [0.0, -0.0, 0.0], [0.5, 0.5, 0.0], [0.79, 0.29, 0.8], [0.21, 0.71, 0.2], [0.29, 0.49, 0.5], [0.71, 0.51, 0.5], [0.49, 0.99, 0.2], [0.51, 0.01, 0.8], [0.99, 0.79, 0.5], [0.01, 0.21, 0.5]]}, "structure_after_relaxing": {"cell_angstrom": [[-3.217, 3.217, 4.9573], [3.217, -3.217, 4.9573], [3.217, 3.217, -4.9573]], "symbols": ["Pd", "Pd", "Ga", "Ga", "Ga", "Ga", "Ga", "Ga", "Ga", "Ga", "Ga", "Ga"], "fractional_positions": [[0.25, 0.25, -0.0], [0.75, 0.75, -0.0], [0.0, 0.0, 0.0], [0.5, 0.5, -0.0], [0.78515, 0.28515, 0.79042], [0.21485, 0.71485, 0.20958], [0.28515, 0.49473, 0.5], [0.71485, 0.50527, 0.5], [0.49473, 0.99473, 0.20958], [0.50527, 0.00527, 0.79042], [0.99473, 0.78515, 0.5], [0.00527, 0.21485, 0.5]]}, "hill_moduli_GPa": {"young": 113.6, "bulk": 86.3, "shear": 44.4}, "elastic_constants_in_the_relaxed_structures_axes_GPa": [[144.9, 36.9, 55.8, -0.0, -0.0, -0.0], [36.9, 144.9, 55.8, -0.0, -0.0, -0.0], [55.8, 55.8, 207.6, -0.0, 0.0, -0.0], [-0.0, -0.0, -0.0, 36.8, -0.0, -0.0], [-0.0, -0.0, 0.0, -0.0, 36.8, 0.0], [-0.0, -0.0, -0.0, -0.0, 0.0, 38.1]], "elasticity": "Voigt order xx, yy, zz, yz, xz, xy, with engineering shears, from stresses under strains of about 1% with the atoms relaxed. The moduli are Hill's means for random grains.", "run_times": ["r²SCAN relaxation of the cell, 2 runs (12 atoms): 16 to 98 s each on 16 vCPUs (AMD EPYC).", "r²SCAN relaxation in a strained cell, 6 runs (12 atoms): 49 to 158 s each on 16 vCPUs (AMD EPYC).", "r²SCAN bands in the DFT code (12 atoms): 19 s on 16 vCPUs (AMD EPYC)."]}